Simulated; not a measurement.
{"formula": "Ca2CuGa", "space_group": "P2_1/m", "property": "plasma frequency and Fermi velocity", "method": {"name": "r²SCAN", "program": "The DFT code and BoltzTraP2 26.3.1", "known_error": "In our tests on 28 metals, its plasma frequencies missed the measured ones by 13% in the median and were mostly too high, most of all in the magnets Fe and FeSn, at 1.7 and 2.6 times the measured."}, "notes": ["BoltzTraP2 interpolated the bands from 762 irreducible k-points. The sums over the Fermi surface are at 300 K, without spin–orbit coupling. The plasma frequency is Drude's, unscreened. All electrons are taken to have one mean free path λ, which isn't calculated. Correlations that make electrons heavier are left out."], "structure": {"cell": {"a": 5.71, "b": 4.287, "c": 8.526, "beta": 105.2}, "sites": [["Ca", "2e", 0.2131, 0.25, 0.4278], ["Ca", "2e", 0.7167, 0.25, 0.9287], ["Cu", "2e", 0.1737, 0.25, 0.7766], ["Ga", "2e", 0.6618, 0.25, 0.2783]], "relaxed_in": "r²SCAN", "starting_structure": "a calculated one from the Alexandria database"}, "values": {"plasma_frequency_eV": 3.75, "rms_fermi_velocity_1e5_m_per_s": 5.27, "resistivity_times_mean_free_path_1e-16_ohm_m2": 20.1, "lowest_plasma_frequency_eV": 1.98, "highest_plasma_frequency_eV": 5.74, "resistivity_times_mean_free_path_along_best_axis_1e-16_ohm_m2": 9.34, "resistivity_times_mean_free_path_along_worst_axis_1e-16_ohm_m2": 53.5}, "ground_state": {"method": "r²SCAN", "program": "dft", "energy_above_hull_meV_per_atom": 31, "magnetic_order": "none"}, "notes_on_the_results": {"notes": ["The plasma frequency is 5.74 eV along b, 2.31 at 5° from a and 1.98 at 5° from the normal to the ab plane, with a root mean square of 3.75. On their own k-mesh, these sums have 0.49 states per eV and atom at the Fermi level.", "The resistivity times λ is 9.34 × 10⁻¹⁶ Ω m² along b, 43.0 at 4° from a and 53.5 at 4° from the normal to the ab plane, with a harmonic mean of 20.1."]}, "run_times": {"this_property": ["r²SCAN single point with band energies, 5 runs (8 atoms, 240 k-points): from 14 s (bands at 320 k-points) to 31 s (bands at 762 k-points) on 16 vCPUs (AMD EPYC), summing to 94 s.", "BoltzTraP2, band interpolation and Boltzmann transport, 3 runs (8 atoms, 7 bands): from 3 s (112 irreducible k-points) to 5 s (762 irreducible k-points) on 4 vCPUs (Intel Xeon), summing to 12 s.", "Together these used 26 vCPU-minutes."]}}